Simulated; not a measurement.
{"formula": "MoSeS", "space_group": "R3m", "property": "point defect", "of": {"defect": "S vacancy"}, "method": {"name": "DD-RSH-CAM supercell at one k-point, with the atoms held where r²SCAN+rVV10 left them after a search in PBEsol, and corrected for its size", "program": "VASP 6.6.1, with our DFT code for the band gap and the permittivities, and pydefect 0.10.1 for the correction", "known_error": "Seven anion vacancies' levels were 0.2 eV from measured ones on average."}, "notes": ["Charges from +2 to −2 were calculated, in a supercell of 48 atoms whose images lie 9.8 Å apart. There, at one mean-value k-point, away from Γ, VASP relaxed ten defect structures with PBEsol, and then, with r²SCAN+rVV10, the best at each charge that the defect held. A relaxation stops, often at its first step in the second functional, once it is predicted to gain under 4 meV more in the first or 8 meV in the second, and that gain is counted. One that runs out of steps may have up to 50 meV left. The size correction (after Kumagai and Oba) uses a static permittivity of 6.6 to 16.0 by axis.", "VASP then ran DD-RSH-CAM on four of the defect's structures and on the perfect cell, with the atoms held. Those are the states that were stable in r²SCAN or might become so, and the hybrid hasn't tested any other charge. The valence-band top is the perfect cell's highest level, moved by r²SCAN's step from its k-point to the true top, and the gap of 1.3 eV is DD-RSH-CAM's by our DFT code. DD-RSH-CAM's share of exact exchange falls from 100% at short range to 8% at long range, which is the inverse of the crystal's electronic permittivity, and is half way between at 0.4 Å. Where a band edge is made of d levels whose shell isn't full, DD-RSH-CAM's gap can be far too wide: by 1 to 3 eV in the monoxides from MnO to NiO (Liu et al., 2020, J. Phys.: Condens. Matter 32, 015502). In our tests it is 0.7 eV too wide in TiO₂, whose shell is empty, and in LiCoO₂, whose cobalt has no moment, it is 6.5 eV where HSE06 gives 4.2.", "Each charge's spin was chosen in PBEsol, at a k-point that splits degenerate levels, so a higher one may be the true one."], "caution": "Some of these results are doubtful; see the notes after them.", "values": {"host_band_gap_eV": 1.35, "stable_charges": [0, -1, -2], "transition_levels": [{"charges": "0/-1", "above_valence_band_eV": 0.74, "below_conduction_band_eV": 0.6}, {"charges": "-1/-2", "above_valence_band_eV": 1.22, "below_conduction_band_eV": 0.13}]}, "structure": {"cell": {"a": 3.241, "c": 19.07}, "sites": [["Mo", "3a", 0, 0, 0], ["Se", "3a", 0, 0, 0.2447], ["S", "3a", 0, 0, 0.4131]], "relaxed_in": "r²SCAN+rVV10", "starting_structure": "a calculated one from the Open Quantum Materials Database"}, "ground_state": {"method": "r²SCAN+rVV10", "program": "our DFT code", "energy_above_hull_meV_per_atom": 7, "magnetic_order": "none"}, "notes_on_the_results": {"notes": ["As the Fermi level rises through the gap, the defect's charge goes from 0 to −1, then −2. (0/−1) lies 0.74 eV above the valence-band top and 0.60 eV below the conduction-band bottom. (−1/−2) lies 1.22 eV above the valence-band top and 0.13 eV below the conduction-band bottom. No positive state was found to be stable in the gap (though the crossing (+1/0) lies only 0.16 eV inside the valence band).", "Counting from the valence-band top, the study from r²SCAN+rVV10's energies, in HSE06's gap of 1.4 eV, has (0/−1) at 0.88 eV; (−1/−2) at 1.31 eV. That puts (0/−1) 0.49 eV and (−1/−2) 0.07 eV below HSE06's conduction-band bottom.", "At a charge of 0, its 3 nearest Mo (at first 2.41 Å away) move by under 0.05 Å on average. At a charge of −1, with one unpaired electron and 79% of the atoms' spin on three Mo, its 3 nearest Mo (at first 2.41 Å away) move about 0.05 Å outwards. At a charge of −2, with two unpaired electrons and 71% of the atoms' spin on three Mo, its 3 nearest Mo (at first 2.41 Å away) move about 0.05 Å outwards.", "That near the conduction-band bottom, and at so high a charge, (−1/−2) may not lie in the gap at all, given the error of the correction for the cell's size.", "The remaining notes are on the crystal's structure and ground state.", "At its size, the gap in r²SCAN+rVV10 is typically 20 to 40% too narrow, by our tests, and can be under half the real one."]}, "run_times": {"this_property": ["Our DFT code, r²SCAN DFPT permittivity and Born charges with their ground state (3 atoms, 338 k-points, further k-points of its own for the field's response): 16 s on 4 vCPUs (AMD EPYC).", "Our DFT code, RPA@r²SCAN dielectric matrix at one q-point with its ground state (3 atoms, 16 k-points, 519 empty bands, 150 eV screening cutoff): 6 s on 4 vCPUs (AMD EPYC).", "Our DFT code, DD-RSH-CAM single point (3 atoms, 432 k-points): 16 s on 16 vCPUs (AMD EPYC).", "Our DFT code, DD-RSH-CAM's screened stand-in single point with band energies (3 atoms, 432 k-points, bands at 3 k-points): 47 s on 16 vCPUs (AMD EPYC).", "Our DFT code, r²SCAN single point, 2 runs (3 atoms): 3 s (196 k-points) and 4 s (722 k-points) on 4 vCPUs (AMD EPYC).", "Our DFT code, r²SCAN single point with band energies, 3 runs (3 atoms): from 4 s (196 k-points, bands at 37 k-points) to 6 s (432 k-points, bands at 4 k-points) on 4 vCPUs (AMD EPYC), summing to 16 s.", "Our DFT code, HSE06 single point with band energies (3 atoms, 432 k-points, bands at 3 k-points): 39 s on 16 vCPUs (AMD EPYC).", "Our DFT code, r²SCAN DFPT Γ-point phonons, permittivity and Born charges with their ground state (3 atoms, 338 k-points, further k-points of its own for the field's response): 28 s on 4 vCPUs (AMD EPYC).", "pydefect, finite-size charge corrections, 15 runs: 1 to 3 s each on 4 vCPUs (AMD EPYC), summing to 28 s.", "Its runs, timed or not, include those on the perfect crystal, and the semilocal search for the defect's structures."]}}